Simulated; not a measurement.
{"formula": "TlSeO4", "space_group": "R-3", "property": "relaxed structure and formation energy", "method": {"name": "r²SCAN", "program": "our DFT code", "known_error": "On oxides and halides in our tests, it missed measured formation enthalpies by 0.07 eV per atom and volumes by 1% on average. Its competing phases and elements may have used any of our builds. Put on one zero, their energies agreed within 0.13 meV per atom in nine of ten, but about one magnetic run in fifty ended in another state."}, "notes": ["A learned potential took the relaxation's first steps, and DFT finished it. No distortion of lower symmetry was looked for, except any that an order of spins or orbitals brings, so the crystal may be unstable against one.", "The values with spin–orbit coupling rest on a further run, with no atom moved. All the others leave it out. In our tests on six compounds, our DFT code and VASP differed by 0.01 eV per atom on average in the coupling's effect on the formation energy.", "The hull is built from a list of measured and predicted phases of these elements, in the same method. Most of those were relaxed by a learned potential and then loosely by DFT, which in a few left the potential's cell as it was.", "Without spin–orbit coupling, which lowers free atoms of Tl, Pb, Bi and Po, the cohesive energy is too high.", "A label such as Tl1 counts that element's sites, in the structure's order.", "The formation energy is relative to hcp Tl, trigonal Se and O₂ molecules.", "The gap in r²SCAN is typically 20 to 30% too narrow, by our tests."], "values": {"formation_energy_eV_per_atom": -0.776, "energy_above_hull_meV_per_atom": 0, "cohesive_energy_eV_per_atom": 3.44, "band_gap_eV": 2.35, "gap_is_direct": false, "least_direct_gap_eV": 2.85, "density_g_per_cm3": 6.0, "volume_Å3_per_atom": 16.02, "magnetic_order": "none", "formation_energy_with_spin_orbit_eV_per_atom": -0.748, "band_gap_with_spin_orbit_eV": 2.35, "least_direct_gap_with_spin_orbit_eV": 2.84, "dimensions_of_bonding": 3, "is_polar": false, "nearest_neighbours_Å": {"Se–O": 1.62, "Tl–O": 2.25}, "neighbours": {"Tl1": "12 O (6 at 3.04 and 6 at 3.36 Å)", "Tl2": "6 O at 2.25 Å [TlO₆ octahedron]", "Se": "4 O (1 at 1.62 and 3 at 1.66 Å) [SeO₄ tetrahedron]", "O1": "1 Se at 1.62 Å and 3 Tl at 3.04 Å", "O2": "1 Se at 1.66 Å and 2 Tl at 2.25 and 3.36 Å"}, "shortest_distances_of_other_pairs_Å": {"Tl–Se": 3.52}, "lowest_mixture_of_other_formulas": [{"formula": "Tl2(SeO3)2(SeO4)", "space_group": "P2_1/c", "share_of_atoms": 0.833, "formation_energy_eV_per_atom": -0.768, "structure_is_by_analogy": true}, {"formula": "Tl2O3", "space_group": "Ia-3", "share_of_atoms": 0.139, "formation_energy_eV_per_atom": -0.783, "structure_is_from": "the Materials Project"}, {"formula": "O2", "space_group": "C2/m", "share_of_atoms": 0.028, "formation_energy_eV_per_atom": -0.028, "structure_is_from": "the Materials Project"}], "energy_above_that_mixture_meV_per_atom": -26}, "structure": {"cell": {"a": 5.137, "c": 25.231}, "sites": [["Tl", "3a", 0, 0, 0], ["Tl", "3b", 0, 0, 0.5], ["Se", "6c", 0, 0, 0.2421], ["O", "6c", 0, 0, 0.3063], ["O", "18f", 0.0028, 0.3065, 0.7798]], "relaxed_in": "r²SCAN", "before_relaxation": {"source": "a guess, made by putting other elements into another crystal's structure, and relaxing or resizing it with learned potentials", "space_group": "R-3", "cell": {"a": 5.134, "c": 25.287}, "sites": [["Tl", "3a", 0, 0, 0], ["Tl", "3b", 0, 0, 0.5], ["Se", "6c", 0, 0, 0.242], ["O", "6c", 0, 0, 0.3061], ["O", "18f", 0.0038, 0.3074, 0.78]]}}, "notes_on_the_results": {"notes": ["Through its 12 O, Tl1 shares edges with 6 Tl and 6 Se, and corners with 6 Tl. Through its 6 O, Tl2 shares corners with 6 Tl (Tl–O–Tl 132°) and 6 Se. Through its 4 O, Se shares edges with 3 Tl, and corners with 3 Tl.", "Another structure of this formula, one built by analogy with a form of TlSO₄, in space group R32, lies 20 meV per atom above the crystal.", "The relaxed crystal is itself among the listed phases, one built by analogy with a form of KTlSe₂O₈.", "No moments survive from a start with parallel spins.", "The band gap is indirect, from a point near k = (0.31, 0.21, 0.36) to the zone-boundary point k = (0, 0, 1.5). The least direct gap lies at the zone-boundary point k = (0, 0, 1.5). Here k is in the reciprocal axes of the conventional cell."]}, "run_times": {"relaxation_and_ground_state": ["The learned potential PET-MAD, first guess at the structure, which DFT may not use (12 atoms): 12 s on 4 vCPUs (AMD EPYC).", "Our DFT code, r²SCAN single point, 2 runs (12 atoms): 5 s (32 k-points) and 8 s (49 k-points, spin-polarised) on 4 vCPUs (AMD EPYC).", "Our DFT code, r²SCAN relaxation (12 atoms, 49 k-points, 8 steps): 13 s on 4 vCPUs (AMD EPYC).", "Our DFT code, r²SCAN relaxation (12 atoms, 242 k-points, 2 steps): 9 s on 16 vCPUs (AMD EPYC).", "Our DFT code, r²SCAN single point with band energies, 3 runs (12 atoms, 49 k-points): from 5 s (bands at 15 k-points) to 8 s (bands at 47 k-points) on 4 vCPUs (AMD EPYC), summing to 20 s.", "Our DFT code, r²SCAN+SOC single point with band energies (12 atoms, 32 k-points, bands at 8 k-points): 7 s on 16 vCPUs (AMD EPYC).", "Together these used 8.1 vCPU-minutes."]}}